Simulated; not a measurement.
{"formula": "Pt", "space_group": "P6_3/mmc", "property": "Bader charges", "method": {"name": "r²SCAN, with Bader's analysis of the density", "program": "our DFT code", "known_error": "In our tests on over 100 crystals, our DFT code's and VASP's mean charges of an element differed by 0.01 e in the median, and by about 0.3 e at most, in perchlorates, where our DFT code's match a calculation with all the electrons."}, "notes": ["A Bader charge is not an oxidation state: in a salt it's usually smaller, and in an alloy it also counts how the atoms share the space.", "Our own script averages the atoms' charges, and gives any maximum of the density on a bond between two like atoms of a non-metal or metalloid to those atoms.", "Electrons between the atoms, as in an electride, count as an atom's unless the density has a maximum there.", "The values leave out spin–orbit coupling."], "caution": "The crystal's structure or ground state is in some doubt; see the notes after the results.", "structure": {"cell": {"a": 2.734, "c": 4.76}, "sites": [["Pt", "2c", "1/3", "2/3", 0.25]], "relaxed_in": "r²SCAN", "starting_structure": "a calculated one from the Alexandria database"}, "values": {"mean_charges_e": {"Pt": 0.0}, "mean_basin_volumes_Å3": {"Pt": 15.4}}, "ground_state": {"method": "r²SCAN", "program": "our DFT code", "energy_above_hull_meV_per_atom": 62, "magnetic_order": "none"}, "notes_on_the_results": {"notes": ["The remaining notes are on the crystal's structure and ground state.", "Another structure of this formula, a measured one (COD 4334349) in space group Fm-3m, lies 61 meV per atom below the crystal."]}, "run_times": {"this_property": ["Our DFT code, r²SCAN single point with Bader charges (2 atoms, 8,064 k-points): 7 s on 4 vCPUs (AMD EPYC)."]}}